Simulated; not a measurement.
{"formula": "CdCoFeF6", "space_group": "P4_2nm", "property": "Bader charges", "method": {"name": "r²SCAN+U (U = 2.3 eV on Co and 2.5 eV on Fe), with Bader's analysis of the density", "program": "our DFT code", "known_error": "In our tests on over 100 crystals, our DFT code's and VASP's mean charges of an element differed by 0.01 e in the median, and by about 0.3 e at most, in perchlorates, where our DFT code's match a calculation with all the electrons."}, "notes": ["A Bader charge is not an oxidation state: in a salt it's usually smaller, and in an alloy it also counts how the atoms share the space.", "Our own script averages the atoms' charges, and gives any maximum of the density on a bond between two like atoms of a non-metal or metalloid to those atoms.", "The remaining notes are on the crystal's structure and ground state.", "In our tests on five chlorides and bromides, the gap in r²SCAN with a U was up to 1.5 eV too narrow. We have tested no fluoride, whose gap may be several eV too narrow.", "r²SCAN+U can choose the wrong magnetic order, or give one to a crystal that really has none."], "values": {"mean_charges_e": {"Cd": 1.52, "Co": 1.56, "Fe": 1.61, "F": -0.78}, "mean_basin_volumes_Å3": {"Cd": 14.2, "Co": 9.5, "Fe": 10.0, "F": 13.9}}, "structure": {"cell": {"a": 4.837, "c": 10.004}, "sites": [["Cd", "2a", 0, 0, 0], ["Co", "2a", 0, 0, 0.3327], ["Fe", "2a", 0, 0, 0.6668], ["F", "4c", 0.1821, 0.1821, 0.4968], ["F", "4c", 0.2034, 0.2034, 0.177], ["F", "4c", 0.2053, 0.2053, 0.8262]], "relaxed_in": "r²SCAN+U (U = 2.3 eV on Co and 2.5 eV on Fe)", "starting_structure": "a calculated one from the Alexandria database"}, "ground_state": {"method": "r²SCAN+U", "program": "our DFT code", "energy_above_hull_meV_per_atom": 26, "magnetic_order": "ferrimagnetic"}, "run_times": {"this_property": ["Our DFT code, r²SCAN+U single point with Bader charges (18 atoms, 192 k-points, spin-polarised): 43 s on 16 vCPUs (Intel Xeon)."]}}